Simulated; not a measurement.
{"material": "amorphous SiO₂/largely crystalline HfO₂ with an oxide layer of 75% B and 25% La", "family": "dipole layers between amorphous silica and largely crystalline hafnia", "design": {"dopant": "B", "codopant": "La", "share": 25}, "added_cations_1e14_per_cm2": {"B": 5.44, "La": 1.81}, "method": "Learned potentials made this structure. NEP89 quenched the two films, and PET-MAD relaxed them, and then, with every mass set to 25 u, melted the middle of the stack at 5000 K, held it at 3200 K for 4.5 ps, cooled it to 1400 K in 9 ps and then to 100 K, and relaxed it. r²SCAN at 500 eV (PAW, Γ point, dipole correction) then relaxed it for up to 12 steps, towards 0.12 eV/Å. Atoms tagged 0 stayed where the potentials put them, and those tagged 2 moved as one body. The undoped stacks' and crystalline oxides' values were calculated beforehand in the DFT code, with the same PAW files. A threshold shift is the vacuum step of a blank, which is the same stack with a layer of HfO₂, less this stack's.", "check_against_measurements": "This method missed its check: for six elements, differences between mean shifts were 0.32 V off, where 0.25 was allowed and predicting no change gives 0.44. That supports a large change's direction, and not its size. The other quantities are unchecked.", "limits": "There is no silicon channel, gate metal or fixed charge, and the layer was put at the interface by hand. The potentials have no explicit long-range electrostatics. PET-MAD's energies favour large dipoles more than r²SCAN's do, so it probably exaggerates differences between layers. The slab's free faces can set its gap. The melt's height is fixed by an assumed volume for each oxide, which the added thickness mostly repeats.", "note": "This is one small glass. Its step scatters from glass to glass by 0.6 to 1.2 V, depending on the layer, so only the mean of many is a prediction. A state's shares are as the DFT code divides it among the atoms, and another division would give other shares.", "zero_of_the_shifts": "The blank only adds HfO₂ to HfO₂, which should shift nothing, yet its vacuum step lies 0.26 ± 0.05 V from that of the stack with no layer, for an unknown cause. So the zero of these shifts is unsure by about that much, and those from the blank were mostly more negative than the measured ones.", "threshold_shift_of_all_cells_V": {"mean": -0.348, "standard_error": 0.078, "cells": 126, "mean_from_the_stack_with_no_layer": -0.085}, "r2SCAN": {"vacuum_step_hafnia_less_silica_eV": -0.63, "slab_gap_eV": 4.5, "highest_filled_state_shares": {"Si": 0.0, "O": 0.94, "Hf": 0.02, "B": 0.03, "La": 0.01}, "lowest_empty_state_shares": {"Si": 0.0, "O": 0.4, "Hf": 0.6, "B": 0.0, "La": 0.0}, "threshold_shift_V": -1.287, "largest_force_left_eV_per_angstrom": 0.224, "dopants": {"B": {"effective_coordination_number": 2.96, "oxygen_bond_angstrom": 1.37, "share_of_its_oxygens_on_Si": 0.07, "share_of_its_oxygens_on_Hf": 0.6}, "La": {"effective_coordination_number": 5.58, "oxygen_bond_angstrom": 2.437, "share_of_its_oxygens_on_Si": 0.4, "share_of_its_oxygens_on_Hf": 0.4}}, "Si_O_Si_bridges": 46, "oxygens_on_one_Si": 4, "O_O_bonds": 0}, "structure_from_the_learned_potentials": {"cell_angstrom": [10.5, 10.5, 29.0], "elements": "Si Si O O Si O Si O O O O O Si O O O Si O O O O Si O O Si O O O O O Si O O O O O O Si O O Si O O O Si O O O O O O Si O Si O O O Si O Si Si O Si Si Si Si Si O Si O Si O O O O Hf O Hf O O Hf O O Hf Hf Hf O Hf Hf O Hf O O O O O O O O Hf Hf O O O Hf Hf O Hf O O O O O Hf O O Hf Hf O O O Hf O O O O O Hf O O O Hf Hf O O O O Hf Hf Hf O O O O B O La O O O O La O B O O B O O B O O B B", "tags": "11101100101010010100111100111001100011101110011100100000011110100000011022212222111112112111122221212221221222112112221111211121112221221121212111111111111111111111", "positions_angstrom": [[0.421, 8.124, 10.812], [0.001, 5.127, 11.102], [9.555, 7.896, 9.963], [8.092, 8.083, 7.852], [0.257, 2.988, 9.14], [8.105, 8.091, 13.016], [3.524, 4.917, 7.877], [3.116, 3.634, 6.933], [2.839, 8.039, 12.955], [4.098, 6.416, 5.386], [4.15, 3.162, 11.426], [0.769, 2.7, 5.956], [9.022, 9.409, 12.823], [2.774, 8.664, 6.356], [2.64, 6.227, 7.518], [7.679, 1.568, 9.799], [5.498, 5.743, 6.018], [0.477, 4.522, 9.662], [1.29, 6.825, 5.43], [4.812, 10.078, 5.95], [3.935, 8.362, 10.456], [4.531, 4.628, 10.761], [0.758, 6.575, 11.257], [3.486, 0.491, 10.883], [6.309, 0.128, 6.144], [5.06, 5.32, 7.524], [5.401, 8.222, 12.551], [4.202, 5.971, 11.636], [3.56, 4.664, 9.461], [6.863, 2.955, 7.587], [2.055, 2.389, 6.913], [5.128, 1.91, 9.328], [9.44, 9.776, 14.331], [10.346, 6.828, 7.771], [1.585, 2.335, 8.471], [8.13, 5.674, 8.865], [0.399, 1.5, 12.957], [7.581, 1.337, 11.413], [5.981, 1.292, 11.738], [6.619, 6.899, 5.962], [10.144, 2.518, 12.018], [10.389, 2.113, 10.436], [6.944, 6.765, 11.143], [3.594, 10.123, 8.385], [2.75, 7.057, 6.125], [8.865, 5.133, 11.19], [6.161, 4.502, 10.403], [8.226, 10.421, 11.87], [6.418, 1.572, 5.385], [9.166, 7.465, 5.53], [8.497, 2.457, 12.161], [3.431, 10.082, 6.778], [10.021, 4.987, 6.019], [7.791, 7.989, 6.244], [2.642, 0.963, 6.414], [6.151, 4.342, 5.41], [6.517, 0.387, 7.729], [4.008, 7.611, 11.929], [1.562, 9.107, 10.118], [3.138, 9.649, 9.895], [4.66, 1.707, 10.869], [9.66, 3.036, 7.94], [7.491, 5.451, 10.382], [9.029, 7.041, 8.691], [10.364, 6.546, 6.16], [6.956, 3.012, 5.954], [6.589, 1.735, 8.614], [8.534, 3.008, 5.557], [9.867, 3.431, 6.365], [3.072, 2.758, 15.677], [6.731, 7.319, 12.648], [7.341, 9.453, 5.691], [6.019, 7.355, 23.609], [8.411, 9.104, 21.602], [3.211, 0.354, 23.557], [5.554, 4.002, 18.081], [5.69, 2.105, 21.798], [9.828, 0.351, 22.087], [6.018, 0.355, 23.61], [3.162, 9.106, 21.6], [0.304, 7.176, 18.182], [4.906, 1.862, 14.53], [9.271, 8.663, 17.743], [2.832, 2.154, 19.55], [0.168, 3.896, 18.363], [7.162, 9.104, 23.187], [1.652, 8.873, 17.734], [8.04, 2.201, 19.412], [4.577, 7.355, 22.083], [4.157, 8.936, 17.851], [2.951, 9.026, 19.477], [3.956, 10.166, 14.417], [5.227, 3.699, 16.095], [5.69, 5.604, 21.797], [3.161, 2.106, 21.6], [0.769, 0.351, 23.613], [3.161, 5.608, 21.6], [4.246, 3.741, 19.794], [8.459, 3.856, 23.561], [8.12, 5.608, 19.499], [1.914, 5.602, 23.188], [6.018, 3.856, 23.611], [0.439, 9.103, 21.8], [4.317, 7.422, 19.938], [7.164, 5.604, 23.188], [1.914, 2.102, 23.187], [1.778, 7.348, 19.682], [7.163, 2.104, 23.188], [0.769, 3.853, 23.615], [3.209, 3.854, 23.556], [9.584, 7.362, 19.929], [6.68, 9.051, 17.956], [8.411, 2.106, 21.603], [5.583, 7.31, 18.223], [9.293, 2.525, 17.939], [3.211, 7.355, 23.559], [9.826, 7.352, 22.088], [4.578, 3.856, 22.083], [4.244, 0.328, 19.849], [0.288, 7.358, 16.03], [7.698, 7.147, 15.689], [2.842, 5.565, 19.483], [0.439, 5.602, 21.801], [6.404, 6.336, 13.904], [1.635, 0.368, 19.601], [7.013, 7.342, 19.751], [0.438, 2.103, 21.803], [5.582, 0.283, 18.138], [4.199, 5.676, 18.031], [1.676, 3.81, 19.853], [0.77, 7.352, 23.612], [1.915, 9.101, 23.187], [9.826, 3.852, 22.088], [9.519, 3.92, 20.036], [8.46, 7.355, 23.562], [8.46, 0.353, 23.56], [6.737, 5.624, 17.91], [8.141, 9.029, 19.43], [4.578, 0.356, 22.085], [9.187, 8.36, 15.783], [5.689, 9.105, 21.797], [9.747, 0.276, 19.817], [8.411, 5.606, 21.602], [6.983, 3.918, 19.705], [0.362, 0.32, 19.026], [7.159, 0.321, 19.619], [3.284, 8.223, 15.636], [1.488, 5.516, 17.935], [6.436, 2.124, 18.077], [1.534, 10.053, 15.699], [1.683, 2.585, 17.657], [1.854, 10.438, 13.369], [5.358, 7.152, 15.957], [6.464, 6.844, 15.21], [9.484, 5.558, 18.003], [3.844, 1.865, 17.759], [1.164, 9.954, 16.982], [5.48, 0.189, 16.132], [10.473, 9.007, 12.121], [2.825, 2.406, 16.948], [0.306, 4.013, 12.24], [0.31, 0.289, 17.65], [4.807, 0.557, 15.022], [4.486, 2.826, 15.415]]}, "structure_after_r2SCAN": {"cell_angstrom": [10.5, 10.5, 29.0], "elements": "Si Si O O Si O Si O O O O O Si O O O Si O O O O Si O O Si O O O O O Si O O O O O O Si O O Si O O O Si O O O O O O Si O Si O O O Si O Si Si O Si Si Si Si Si O Si O Si O O O O Hf O Hf O O Hf O O Hf Hf Hf O Hf Hf O Hf O O O O O O O O Hf Hf O O O Hf Hf O Hf O O O O O Hf O O Hf Hf O O O Hf O O O O O Hf O O O Hf Hf O O O O Hf Hf Hf O O O O B O La O O O O La O B O O B O O B O O B B", "tags": "11101100101010010100111100111001100011101110011100100000011110100000011022212222111112112111122221212221221222112112221111211121112221221121212111111111111111111111", "positions_angstrom": [[0.479, 8.06, 10.798], [-0.02, 5.084, 11.13], [9.605, 7.872, 9.949], [8.092, 8.083, 7.852], [0.252, 2.972, 9.145], [8.172, 8.045, 12.93], [3.524, 4.917, 7.877], [3.116, 3.634, 6.933], [2.904, 8.032, 12.799], [4.098, 6.416, 5.386], [4.175, 3.107, 11.428], [0.769, 2.7, 5.956], [9.112, 9.363, 12.82], [2.774, 8.664, 6.356], [2.64, 6.227, 7.518], [7.686, 1.544, 9.792], [5.498, 5.743, 6.018], [0.453, 4.504, 9.678], [1.29, 6.825, 5.43], [4.812, 10.078, 5.95], [4.144, 8.367, 10.42], [4.549, 4.56, 10.738], [0.755, 6.52, 11.291], [3.511, 0.446, 10.861], [6.309, 0.128, 6.144], [5.06, 5.32, 7.524], [5.45, 7.98, 12.709], [4.223, 5.914, 11.586], [3.567, 4.61, 9.448], [6.863, 2.955, 7.587], [2.055, 2.389, 6.913], [5.127, 1.908, 9.314], [9.619, 9.568, 14.33], [10.346, 6.828, 7.771], [1.585, 2.335, 8.471], [8.13, 5.674, 8.865], [0.418, 1.411, 12.926], [7.612, 1.291, 11.412], [6.005, 1.213, 11.691], [6.619, 6.899, 5.962], [10.154, 2.455, 12.026], [10.39, 2.081, 10.427], [6.937, 6.811, 10.991], [3.594, 10.123, 8.385], [2.75, 7.057, 6.125], [8.842, 5.132, 11.203], [6.178, 4.462, 10.392], [8.281, 10.397, 11.912], [6.418, 1.572, 5.385], [9.166, 7.465, 5.53], [8.506, 2.425, 12.152], [3.431, 10.082, 6.778], [10.021, 4.987, 6.019], [7.791, 7.989, 6.244], [2.642, 0.963, 6.414], [6.151, 4.342, 5.41], [6.517, 0.387, 7.729], [4.098, 7.546, 11.855], [1.683, 8.975, 10.109], [3.22, 9.593, 9.889], [4.683, 1.656, 10.856], [9.66, 3.036, 7.94], [7.49, 5.43, 10.355], [9.029, 7.041, 8.691], [10.364, 6.546, 6.16], [6.956, 3.012, 5.954], [6.589, 1.735, 8.614], [8.534, 3.008, 5.557], [9.867, 3.431, 6.365], [3.712, 2.306, 15.373], [6.863, 7.186, 12.56], [7.341, 9.453, 5.691], [6.553, 6.853, 23.316], [8.945, 8.602, 21.308], [3.745, -0.148, 23.263], [6.118, 3.55, 17.848], [6.224, 1.602, 21.505], [10.362, -0.152, 21.794], [6.552, -0.147, 23.316], [3.695, 8.603, 21.306], [0.832, 6.687, 17.85], [5.773, 1.56, 14.453], [9.779, 8.181, 17.545], [3.376, 1.651, 19.254], [0.698, 3.394, 18.041], [7.696, 8.602, 22.893], [2.176, 8.407, 17.446], [8.57, 1.703, 19.107], [5.111, 6.852, 21.789], [4.706, 8.504, 17.612], [3.458, 8.528, 19.2], [4.266, 10.266, 13.894], [5.743, 3.469, 15.87], [6.224, 5.102, 21.504], [3.695, 1.603, 21.307], [1.303, -0.151, 23.319], [3.695, 5.105, 21.307], [4.78, 3.204, 19.507], [8.993, 3.353, 23.268], [8.679, 5.136, 19.211], [2.448, 5.099, 22.894], [6.552, 3.353, 23.318], [0.973, 8.601, 21.506], [4.829, 6.958, 19.66], [7.698, 5.101, 22.894], [2.448, 1.6, 22.894], [2.295, 6.852, 19.375], [7.697, 1.601, 22.894], [1.303, 3.35, 23.322], [3.743, 3.352, 23.262], [10.108, 6.84, 19.64], [7.231, 8.588, 17.594], [8.944, 1.603, 21.31], [6.098, 6.833, 17.955], [9.825, 2.014, 17.645], [3.744, 6.852, 23.265], [10.36, 6.85, 21.794], [5.112, 3.353, 21.79], [4.785, -0.149, 19.56], [0.65, 6.995, 15.748], [8.204, 6.553, 15.41], [3.341, 5.066, 19.197], [0.972, 5.1, 21.507], [6.764, 5.987, 13.633], [2.139, -0.115, 19.339], [7.524, 6.877, 19.471], [0.972, 1.6, 21.509], [6.091, -0.206, 17.843], [4.76, 5.182, 17.836], [2.199, 3.288, 19.537], [1.304, 6.85, 23.319], [2.449, 8.599, 22.893], [10.36, 3.35, 21.795], [10.061, 3.422, 19.729], [8.994, 6.852, 23.268], [8.994, -0.149, 23.266], [7.291, 5.168, 17.654], [8.635, 8.546, 19.171], [5.112, -0.146, 21.791], [9.529, 7.946, 15.609], [6.223, 8.603, 21.503], [10.247, -0.203, 19.555], [8.944, 5.104, 21.309], [7.533, 3.421, 19.422], [0.867, -0.165, 18.771], [7.637, -0.166, 19.323], [4.096, 8.238, 15.229], [2.02, 5.023, 17.632], [6.968, 1.629, 17.721], [2.09, 9.711, 15.486], [2.24, 2.11, 17.299], [1.963, 10.358, 13.28], [5.868, 6.71, 15.752], [6.939, 6.359, 14.98], [10.021, 5.061, 17.699], [4.366, 1.299, 17.439], [1.68, 9.497, 16.746], [5.74, -0.476, 15.706], [10.535, 9.002, 12.05], [3.393, 1.906, 16.622], [0.288, 3.96, 12.248], [0.797, -0.202, 17.404], [5.272, 0.287, 14.653], [5.131, 2.502, 15.203]]}, "run_times": ["melt and quench of 2 cells with the learned potential PET-MAD, 64 runs (164 atoms): 2,804 to 8,060 s each on 4 vCPUs (AMD EPYC, Intel Xeon).", "r²SCAN relaxation, 128 runs (164 atoms): 140 to 1,223 s each on 16 vCPUs (AMD EPYC, Intel Xeon).", "HSE06 single point, 4 runs (164 atoms): 433 to 554 s each on 16 vCPUs (AMD EPYC)."]}